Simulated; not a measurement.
{"series": "Ni on C's site in different crystals", "what_changes": "the host, in order of its band gap", "about": "These values are gathered from the members' own records, and the series may have further members that aren't given here. A pair of members is compared in the methods that have both. The methods disagree on it if two put it in opposite orders, each by more than any stated margin, and it's otherwise too close to tell if one is within that margin. Signs are counted likewise. A percentage is null where the mean size is within the margin. Agreement between methods doesn't show that they're right.", "quantities": [{"quantity": "the donor level, at which it stops being positive, in eV below the conduction-band bottom", "methods_and_checks": ["Each member is one guest atom in a supercell at one k-point, corrected for the cell's size, and usually by a larger cell in r²SCAN, which in narrow gaps has four. With VASP its structures were searched for in PBEsol and relaxed in r²SCAN, with rVV10 where that is named. The hybrids HSE06 and DD-RSH-CAM, in our DFT code, start mainly from those and from each other's, and r²SCAN's levels are set against HSE06's band edges, so the three aren't independent. Spin–orbit coupling is left out. Where an element has several sites, members may be on different ones. A value that isn't settled is left out, and the members' own records have further doubts. On 104 measured levels r²SCAN was 14% of the gap off on average, which passed our mark. It missed on 3d metals on a site and in Ge. On 105 measured levels HSE06 was 13% of the gap off on average, which passed our mark. It missed on 3d metals on a site, on interstitials and in Ge. On 98 measured levels DD-RSH-CAM was 16% of the gap off on average, which passed our mark. It missed on 3d metals on a site, on interstitials, in Ge, on single acceptors, on interstitial hydrogen and on 3d metals. The tests of the method as it's run here weren't blind: the calculation, and our rules for which values count, were refined after results on those cases had been seen, though nothing was fitted to them. In earlier blind tests against measurement, all three passed our mark on hydrogen and missed it on single donors, and r²SCAN passed it on 3d metals and missed it on single acceptors. A level in the gap is never negative, so the tally of signs says nothing here."], "members": [{"member": "SiC (F-43m)", "note": "It isn't settled in r²SCAN.", "HSE06": 0.23, "DD-RSH-CAM": 0.27}, {"member": "SiC (P6_3mc)", "r²SCAN": 1.1, "HSE06": 1.24, "DD-RSH-CAM": 1.24}, {"member": "C (Fd-3m)", "r²SCAN": 3.52, "HSE06": 3.79, "DD-RSH-CAM": 4.04}], "agreement": {"margin": 0.05, "all methods": {"on_each_member's_sign": {"agree": 3, "disagree": 0}, "on_each_pair's_order": {"agree": 3, "disagree": 0}}, "DD-RSH-CAM against HSE06": {"on_each_member's_sign": {"agree": 3, "disagree": 0}, "on_each_pair's_order": {"agree": 3, "disagree": 0}, "mean_difference": 0.0967, "mean_absolute_difference_as_percent_of_the_mean_size": 5.5, "mean_absolute_difference_in_changes_between_members_as_percent_of_their_mean_size": 7.0}, "r²SCAN against HSE06": {"on_each_member's_sign": {"agree": 2, "disagree": 0}, "on_each_pair's_order": {"agree": 1, "disagree": 0}, "mean_difference": -0.205, "mean_absolute_difference_as_percent_of_the_mean_size": 8.2, "mean_absolute_difference_in_changes_between_members_as_percent_of_their_mean_size": 5.1}}}, {"quantity": "the acceptor level, at which it turns negative, in eV above the valence-band top", "methods_and_checks": ["Each member is one guest atom in a supercell at one k-point, corrected for the cell's size, and usually by a larger cell in r²SCAN, which in narrow gaps has four. With VASP its structures were searched for in PBEsol and relaxed in r²SCAN, with rVV10 where that is named. The hybrids HSE06 and DD-RSH-CAM, in our DFT code, start mainly from those and from each other's, and r²SCAN's levels are set against HSE06's band edges, so the three aren't independent. Spin–orbit coupling is left out. Where an element has several sites, members may be on different ones. A value that isn't settled is left out, and the members' own records have further doubts. On 104 measured levels r²SCAN was 14% of the gap off on average, which passed our mark. It missed on 3d metals on a site and in Ge. On 105 measured levels HSE06 was 13% of the gap off on average, which passed our mark. It missed on 3d metals on a site, on interstitials and in Ge. On 98 measured levels DD-RSH-CAM was 16% of the gap off on average, which passed our mark. It missed on 3d metals on a site, on interstitials, in Ge, on single acceptors, on interstitial hydrogen and on 3d metals. The tests of the method as it's run here weren't blind: the calculation, and our rules for which values count, were refined after results on those cases had been seen, though nothing was fitted to them. In earlier blind tests against measurement, all three passed our mark on hydrogen and missed it on single donors, and r²SCAN passed it on 3d metals and missed it on single acceptors. A level in the gap is never negative, so the tally of signs says nothing here."], "members": [{"member": "SiC (F-43m)", "note": "None was found in HSE06 and DD-RSH-CAM. It isn't settled in r²SCAN."}, {"member": "SiC (P6_3mc)", "r²SCAN": 2.8, "HSE06": 2.73, "DD-RSH-CAM": 2.89}, {"member": "C (Fd-3m)", "r²SCAN": 2.72, "HSE06": 2.42, "DD-RSH-CAM": 2.21}], "agreement": {"margin": 0.05, "all methods": {"on_each_member's_sign": {"agree": 2, "disagree": 0}, "on_each_pair's_order": {"agree": 1, "disagree": 0}}, "HSE06 against r²SCAN": {"on_each_member's_sign": {"agree": 2, "disagree": 0}, "on_each_pair's_order": {"agree": 1, "disagree": 0}, "mean_difference": -0.185, "mean_absolute_difference_as_percent_of_the_mean_size": 6.7, "mean_absolute_difference_in_changes_between_members_as_percent_of_their_mean_size": 287.5}, "DD-RSH-CAM against r²SCAN": {"on_each_member's_sign": {"agree": 2, "disagree": 0}, "on_each_pair's_order": {"agree": 1, "disagree": 0}, "mean_difference": -0.21, "mean_absolute_difference_as_percent_of_the_mean_size": 10.9, "mean_absolute_difference_in_changes_between_members_as_percent_of_their_mean_size": 750.0}}}, {"quantity": "formation energy from the elements at 0 K, with the Fermi level in mid-gap, in eV", "methods_and_checks": ["The guest comes from its element at 0 K, and any atom that it replaces returns to its own, so no compound limits their chemical potentials. The Fermi level is in the middle of HSE06's gap, and each method has its own lowest charge there. The elements have r²SCAN's structures and magnetic orders in each method, but for weak moments and moves worth under 0.05 eV, and any change that r²SCAN found in a larger supercell is added in each. Unless it's noted otherwise, the r²SCAN and rev-vdW-DF2 values are VASP's, shifted by our DFT code's difference from it on single points in r²SCAN. The HSE06 value comes from the same code and supercells as its levels, with no dispersion forces. The rev-vdW-DF2 value comes from single points in VASP on r²SCAN's structures and spins, at each charge within 0.5 eV of the lowest in r²SCAN. HSE06's and rev-vdW-DF2's formation energies haven't been checked against measurements."], "members": [{"member": "SiC (F-43m)", "note": "HSE06's value rests on elemental Ni, and a hybrid is poorly suited to a magnetic metal.", "HSE06": 3.6}, {"member": "SiC (P6_3mc)", "note": "The charge in mid-gap is +1 in r²SCAN, +2 in HSE06, +1 in rev-vdW-DF2. HSE06's value rests on elemental Ni, and a hybrid is poorly suited to a magnetic metal.", "r²SCAN": 4.73, "HSE06": 4.7, "rev-vdW-DF2": 4.58}, {"member": "C (Fd-3m)", "note": "The charge in mid-gap is 0 in r²SCAN, −1 in HSE06, 0 in rev-vdW-DF2. HSE06's value rests on elemental Ni, and a hybrid is poorly suited to a magnetic metal.", "r²SCAN": 7.76, "HSE06": 7.74, "rev-vdW-DF2": 7.87}], "agreement": {"margin": 0.1, "all methods": {"on_each_member's_sign": {"agree": 2, "disagree": 0}, "on_each_pair's_order": {"agree": 1, "disagree": 0}}, "r²SCAN against HSE06": {"on_each_member's_sign": {"agree": 2, "disagree": 0}, "on_each_pair's_order": {"agree": 1, "disagree": 0}, "mean_difference": 0.025, "mean_absolute_difference_as_percent_of_the_mean_size": 0.4, "mean_absolute_difference_in_changes_between_members_as_percent_of_their_mean_size": 0.3}, "rev-vdW-DF2 against HSE06": {"on_each_member's_sign": {"agree": 2, "disagree": 0}, "on_each_pair's_order": {"agree": 1, "disagree": 0}, "mean_difference": 0.005, "mean_absolute_difference_as_percent_of_the_mean_size": 2.0, "mean_absolute_difference_in_changes_between_members_as_percent_of_their_mean_size": 8.2}}}]}